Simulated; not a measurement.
{"formula": "Tl2CaFe3F12", "space_group": "C2/m", "property": "orbital make-up of the electronic states", "method": {"name": "r²SCAN+U (U = 2.5 eV on Fe), with Löwdin's projections of the states", "program": "our DFT code", "known_error": "In our tests on eleven compounds of Cr to Ni, VASP's U, which acts on other orbitals than our DFT code's, gave the d states 1 to 9 points more of the valence edge, in one made the lowest empty state another band's, and moved the d states' centre up by up to 0.4 eV and the anion's p down by up to 0.6 in the five where those were compared, while another choice of orbitals often changes a share by 10 to 60% of itself."}, "notes": ["Our DFT code projects the states on free atoms' orbitals, made orthogonal by Löwdin's method, and our own script averages over energy, so counts and shares are approximate.", "A shell's centre is the mean energy of the middle 80% of its filled states, over all its element's atoms, and its marks are the means around their 10% and 90% points. Its count includes its share of the bonds, so a formally empty shell has one too.", "What a shell has below the lowest energy that is counted, as in the 2s bands of N, O and F, is left out, so its count can be short.", "Energies are from the valence-band top, and states are counted down to −12 eV, or −17 for Tl 6s. A shell may have gaps between its marks, so its centre is a mean and needn't be a level. Weight in a distant band can pull a mark far out, and the centre too.", "The U lowers the filled states of the shell that it acts on and raises the empty ones, so these figures depend on its size.", "The shares of the highest filled and the lowest empty state are means over any states that are degenerate with them. Those within 0.3 eV can differ, since a flatter band nearby can outweigh that state.", "The rest of the states lies in shells that aren't named, such as most elements' outer s, or in no orbital, as between the atoms. Most metals' empty p shells aren't projected on, so their neighbours' counts and shares take in part of that weight.", "The empty d shell of Ca is projected on for the shares, and not for the counts.", "The d shell of Ca is wide enough to take in part of the neighbours' states, so its weight in the filled states can be too high.", "These states are calculated without spin–orbit coupling, which would split Tl 6p.", "The remaining notes are on the crystal's structure and ground state.", "In our tests on five chlorides and bromides, the gap in r²SCAN with a U was up to 1.5 eV too narrow. We have tested no fluoride, whose gap may be several eV too narrow.", "r²SCAN+U can choose the wrong magnetic order, or give one to a crystal that really has none.", "With a U, an order of the d orbitals can distort a crystal far more than it really does."], "caution": "The crystal's structure or ground state is in some doubt; see the notes after the results.", "structure": {"cell": {"a": 12.961, "b": 7.529, "c": 7.412, "beta": 123.89}, "sites": [["Tl", "4i", 0.3341, 0, 0.1586], ["Ca", "2a", 0, 0, 0], ["Fe", "2c", 0, 0, 0.5], ["Fe", "4f", 0.25, 0.25, 0.5], ["F", "4i", 0.0951, 0, 0.8209], ["F", "4i", 0.2955, 0, 0.568], ["F", "8j", 0.1053, 0.2165, 0.5047], ["F", "8j", 0.1576, 0.1947, 0.1931]], "relaxed_in": "r²SCAN+U (U = 2.5 eV on Fe)", "starting_structure": "a calculated one from the Alexandria database"}, "values": {"filled_shells": {"Tl 6s": {"electrons_per_atom": 1.9, "centre_eV": -4.6, "lower_mark_eV": -6.6, "upper_mark_eV": -3.4}, "Tl 6p": {"electrons_per_atom": 0.3, "centre_eV": -5.13, "lower_mark_eV": -6.7, "upper_mark_eV": -3.5}, "Fe 3d": {"electrons_per_atom": 5.7, "centre_eV": -6.41, "lower_mark_eV": -9.3, "upper_mark_eV": -1.7}, "F 2p": {"electrons_per_atom": 5.7, "centre_eV": -5.25, "lower_mark_eV": -7.2, "upper_mark_eV": -3.9}}, "shares_within_0.3_eV_of_the_valence_band_top_percent": {"Fe 3d": 94, "F 2p": 4, "the rest": 1}, "shares_within_0.3_eV_of_the_conduction_band_bottom_percent": {"Fe 3d": 92, "F 2p": 7}, "shares_of_the_highest_filled_state_percent": {"Fe 3d": 94, "F 2p": 5, "the rest": 1}, "shares_of_the_lowest_empty_state_percent": {"Fe 3d": 93, "F 2p": 6}, "other_spins_edge_below_the_valence_band_top_eV": 1.75, "other_spins_edge_above_the_conduction_band_bottom_eV": 0.01, "top_and_bottom_have_opposite_spins": false}, "ground_state": {"method": "r²SCAN+U", "program": "our DFT code", "energy_above_hull_meV_per_atom": 32, "magnetic_order": "ferrimagnetic", "kind_of_order_is_decided_in_this_method": false}, "notes_on_the_results": {"notes": ["The remaining notes are on the crystal's structure and ground state.", "The crystal's relaxation began in space group R-3m with 18 atoms in the primitive cell, and didn't keep that symmetry.", "The magnetic order is undecided, since the lowest states are too close to rank with confidence.", "The electrons with a U may settle in several states, and this is the lowest that a search found in this cell."]}, "run_times": {"this_property": ["Our DFT code, r²SCAN+U single point with density of states, 2 runs (18 atoms, 5×5×5 k-mesh, 9×9×9 k-mesh for the density of states, spin-polarised): 4.1 to 5.8 min each on 16 vCPUs (Intel Xeon).", "Of these, the runs added for the analysis of the shells (methods run: r²SCAN+U) used 93 vCPU-minutes.", "Of these, the runs added for the analysis of the band edges (methods run: r²SCAN+U) used 66 vCPU-minutes.", "A calculation may also rest on runs that weren't added for it."]}}